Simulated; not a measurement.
{"formula": "AgF", "space_group": "Fm-3m", "property": "the optical frequencies, with the atoms that move in each", "method": {"name": "lattice dynamics at Γ, starting from the crystal as relaxed in PBE", "program": "our DFT code", "run_in": "PBE", "as_run": ["Our DFT code calculated the vibrations at Γ by perturbation theory in PBE, for the relaxed crystal."], "in_general": "The harmonic frequencies at the zone centre of the primitive cell are calculated in the ground state's own method and magnetic order, for a metal or an insulator. They leave out the longitudinal shift, anharmonicity and the rest of the zone, so they can't show that a crystal is stable. Against 15 or more crystals' measurements, r²SCAN's and HSE06's highest frequency was typically 2 or 3% off, more if soft. Our DFT code gives the force constants, or VASP the forces on displaced atoms, from which our own scripts take them. The scripts impose the crystal's symmetry and the acoustic sum rule, and find the modes."}, "notes": ["Our DFT code calculated the vibrations at Γ by perturbation theory in PBE, for the relaxed crystal."], "values": {"lowest_optical_vibration_at_Γ_in_cm⁻¹": 159, "highest_vibration_at_Γ_without_the_longitudinal_shift_in_cm⁻¹": 159}, "structure": {"cell": {"a": 5.024}, "sites": [["Ag", "4a", 0, 0, 0], ["F", "4b", 0.5, 0.5, 0.5]], "relaxed_in": "PBE", "starting_structure": "a measured one from the Crystallography Open Database"}, "notes_on_the_results": {"notes": ["Optical vibrations at Γ in cm⁻¹: 159 (×3). Its kinetic energy is 85% F and 15% Ag.", "Each element's frequency in cm⁻¹, if one of its atoms moved in every primitive cell, all in step, with the other atoms held, as a root mean square over sites and directions: Ag 62 and F 147. That leaves out the forces between an atom and its own copies, the nearest 3.6 Å away, so an atom that moved alone could be far faster. The root mean square of all the frequencies at Γ, with the three acoustic ones as zero, is 113 cm⁻¹."]}, "run_times": {"this_calculation": ["Our DFT code, PBE DFPT Γ-point phonons with their ground state (2 atoms, 19×19×19 k-mesh): 77 s on 4 vCPUs (Intel Xeon)."]}}